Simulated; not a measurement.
{"formula": "MgV4O10·4H2O", "space_group": "P-1", "property": "surface energy and band edges", "of": {"face": "(1 0 1)", "termination": "OH, with H at 0.37 Å beneath it as cut"}, "method": {"name": "r²SCAN+U (U = 1 eV on V) on a slab, with HSE06 for the band edges that are marked so", "program": "dft", "known_error": "Magnets with a gap are untested, and on ten faces of other crystals ionisation energies were on average 0.8 eV too low in r²SCAN and 0.4 eV off in HSE06, and up to 1.7 and 1.1 too low. No slab in those tests had a U."}, "notes": ["The slab was started in the crystal's magnetic order, and no other was tried at the face.", "The band edges are the crystal's own, and leave out the face's states in the gap.", "The moments are sizes, for each element's outermost atoms, however deep those lie. Each is within a sphere whose radius is about 0.4 of its atom's shortest bond, so a change in that bond at the face changes the value by that alone.", "The cut breaks 3.9 V–O (1.95 Å) bonds per nm², besides 7.7 H···O (1.88 to 2.12 Å) hydrogen bonds, for the two new faces together.", "In the slab's middle, the orbitals that have a U started from the crystal's own filling. Near its faces they went on from a thinner slab's, which had started from that too. The free atoms were slightly shaken. The outer ions' other fillings weren't searched, and one may lie lower.", "The slab is bare and stoichiometric. A learned potential (PET-OMat) chose its cut and starting positions, from which r²SCAN+U relaxed it, with its middle held. A reconstruction may have been missed.", "The remaining notes are on the crystal's structure and ground state.", "r²SCAN+U can choose the wrong magnetic order, or give one to a crystal that really has none.", "A U can give moments to a compound with one d electron that really has none, as it does the metal SrVO₃, and VO₂, whose ions really pair."], "caution": "Some of these results are doubtful; see the notes after them.", "values": {"surface_energy_J_per_m2": 0.46, "ionisation_energy_eV": 5.76, "electron_affinity_eV": 3.98, "ionisation_energy_hse06_eV": 6.76, "electron_affinity_hse06_eV": 3.57, "gap_at_face_eV": 1.27, "filled_surface_states_above_valence_top_eV": 0.51, "tensile_surface_stress_averaged_over_directions_N_per_m": 0.6, "outer_atoms_move_out_from_slab_middle_A": {"H": -0.06, "O": -0.33}, "moment_within_spheres_of_topmost_atoms_μB": {"V": 0.66}, "their_moment_within_spheres_in_the_crystal_μB": {"V": 0.68}}, "structure": {"cell": {"a": 6.292, "b": 6.467, "c": 7.958, "alpha": 85.46, "beta": 67.28, "gamma": 78.93}, "sites": [["Mg", "1a", 0, 0, 0], ["V", "2i", 0.226, 0.3388, 0.3994], ["V", "2i", 0.2756, 0.8202, 0.5328], ["O", "2i", 0.1146, 0.6279, 0.51], ["O", "2i", 0.1415, 0.282, 0.9177], ["O", "2i", 0.1735, 0.8914, 0.7448], ["O", "2i", 0.2497, 0.0331, 0.3949], ["O", "2i", 0.2777, 0.8701, 0.0687], ["O", "2i", 0.3423, 0.3857, 0.1847], ["O", "2i", 0.4324, 0.2899, 0.5314], ["H", "2i", 0.1889, 0.3562, 0.9948], ["H", "2i", 0.2498, 0.2948, 0.7928], ["H", "2i", 0.3059, 0.9236, 0.1674], ["H", "2i", 0.415, 0.7735, -0.0062]], "relaxed_in": "r²SCAN+U (U = 1 eV on V)", "starting_structure": "a calculated one from the Materials Project", "slab": {"atoms": 81, "thickness_A": 17.0, "surface_cell": {"a": 6.47, "b": 8.02, "gamma": 94.1}}}, "ground_state": {"method": "r²SCAN+U", "program": "dft", "energy_above_hull_meV_per_atom": 0, "magnetic_order": "ferromagnetic", "kind_of_order_is_decided_in_this_method": false}, "notes_on_the_results": {"notes": ["In HSE06 the crystal and the slab may have their open shells in different states, so its band edges are less sure.", "The remaining notes are on the crystal's structure and ground state.", "The magnetic order is undecided, since the lowest states are too close to rank with confidence.", "The gap depends on the order: in r²SCAN+U and on the same k-points, another state, with opposed spins and no net moment, has a gap that is 0.21 eV wider."]}, "run_times": {"this_property": ["The learned potential PET-OMat, first guess at the structure, which DFT may not use (27 atoms): 12 s on 4 vCPUs (AMD EPYC).", "The learned potential PET-OMat, screening and relaxations of candidate slabs, 5 runs: from 2.4 min (at most 96 atoms, 1 face) to 9.6 min (at most 96 atoms, 12 faces) on 16 vCPUs, summing to 24 min.", "r²SCAN+U relaxation in a fixed cell, 9 runs (spin-polarised): from 30 s (27 atoms, 60 k-points, 7 steps) to 2.1 min (81 atoms, 9 k-points, cell with vacuum, 8 steps) on 16 vCPUs, summing to 12 min.", "r²SCAN+U single point, 17 runs (spin-polarised): from 10 s (27 atoms, 60 k-points) to 10 min (81 atoms, 16 k-points, cell with vacuum) on 16 vCPUs, summing to 36 min.", "r²SCAN+U single point (81 atoms, 81 k-points, spin-polarised, cell with vacuum): 13 min on 32 vCPUs (AMD EPYC).", "r²SCAN+U single point with band energies, 4 runs (spin-polarised): from 29 s (27 atoms, 36 k-points, bands at 1 k-point) to 1.9 min (81 atoms, 12 k-points, bands at 20 k-points, cell with vacuum) on 16 vCPUs, summing to 6.0 min.", "HSE06 single point with band energies (27 atoms, 36 k-points, bands at 3 k-points, spin-polarised): 57 s on 16 vCPUs (AMD EPYC).", "HSE06 single point, 3 runs (54 atoms, 4 k-points, spin-polarised, cell with vacuum): 23 to 38 min each on 16 vCPUs, summing to 91 min.", "Together these used 52 vCPU-hours.", "These runs were for 5 cuts of its faces together."]}}